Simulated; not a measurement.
{"formula": "C12H6Li2O4", "space_group": "P2_1/c", "property": "point defect", "of": {"defect": "Li vacancy"}, "method": {"name": "r²SCAN+rVV10 supercell at one k-point, searched from several starting structures in PBEsol, corrected for its size, and set against HSE06's band edges", "program": "VASP 6.6.1, with our DFT code for the band edges and the permittivity, and pydefect 0.10.1 for the correction"}, "notes": ["Charges from +3 to −1 were calculated, in a supercell of 96 atoms whose images lie 9.9 Å apart. There, at one mean-value k-point, away from Γ, VASP relaxed eleven defect structures with PBEsol, and then, with r²SCAN+rVV10, the best at each charge that the defect held. A relaxation stops, often at its first step in the second functional, once it is predicted to gain under 4 meV more in the first or 8 meV in the second, and that gain is counted. One that runs out of steps may have up to 50 meV left. The size correction (after Kumagai and Oba) uses a static permittivity of 3.3 to 5.7 by axis.", "The remaining notes are on the crystal's structure and ground state.", "The gap in r²SCAN+rVV10 is typically 20 to 30% too narrow, by our tests."], "caution": "Some of these results are doubtful; see the notes after them.", "values": {"stable_charges": null, "transition_levels": null, "formation_energy_with_fermi_level_at_valence_band_top_eV": null, "formation_energy_with_fermi_level_in_mid_gap_eV": null}, "structure": {"cell": {"a": 10.192, "b": 5.347, "c": 8.355, "beta": 100.76}, "sites": [["Li", "4e", 0.014, 0.1144, 0.147], ["H", "4e", 0.2732, 0.1774, 0.208], ["H", "4e", 0.2979, 0.6449, 0.4416], ["H", "4e", 0.497, 0.0545, 0.1673], ["C", "4e", 0.1401, 0.611, 0.1127], ["C", "4e", 0.2713, 0.5258, 0.0759], ["C", "4e", 0.3281, 0.2032, 0.6391], ["C", "4e", 0.3415, 0.6792, 0.9892], ["C", "4e", 0.4533, 0.2288, 0.1177], ["C", "4e", 0.4711, 0.6146, 0.9668], ["O", "4e", 0.0776, 0.0351, 0.6913], ["O", "4e", 0.1005, 0.6716, 0.5683]], "relaxed_in": "r²SCAN+rVV10", "starting_structure": "a measured one from the Crystallography Open Database"}, "ground_state": {"method": "r²SCAN+rVV10", "program": "our DFT code", "energy_above_hull_meV_per_atom": 140, "magnetic_order": "none"}, "notes_on_the_results": {"notes": ["The band edges are HSE06's, by our DFT code, 3.3 eV apart. Aligned by the mean electrostatic potential, HSE06's valence-band top lies 0.28 eV below r²SCAN+rVV10's, and its conduction-band bottom 0.34 eV above r²SCAN+rVV10's, whose gap is 2.64 eV with the supercell's settings. Unless it is said below, a deep level stays put while those edges move, so its depth changes by that edge's shift.", "The defect's levels aren't settled, since at a charge of +3 and +1 the whole cell rearranged. Started from the same rearrangement, the perfect supercell gains nothing that matters in PBEsol, so the rearrangement is the defect's own, and reaches too far for this cell.", "The study goes on without counting those runs of the defect, so none of the numbers below is settled. That leaves no calculated state at a charge of +3 and +1, though one there may be stable. It may lie far lower, so any formation energy below may be far too high, and any charge beyond those that were calculated is a guess. As the Fermi level rises through the gap, the defect's charge goes from 0 to −1. (0/−1) isn't settled: at a charge of 0, no state was found that holds its hole, but with a calculated band mass of 3.2 free-electron masses that would be bound too tightly for a hydrogen-like model. It isn't known whether the defect can turn positive.", "At a charge of −1, its 4 nearest O (at first 1.94 to 1.99 Å away) move by 0.2 to 0.4 Å outwards.", "Formation energy, not settled: 1.90 eV with the Fermi level in mid-gap (3.29 eV or less at the valence-band top and 0.27 eV at the conduction-band bottom), with a chemical potential, counted from the element at 0 K, of −2.31 eV for Li, in equilibrium with elemental C, solid CH₄ from the Materials Project, solid H₂O from the Materials Project and solid Li₂CO₃ from the Materials Project. By these energies the crystal can't form from H₂ and O₂ at 1000 K and 1 bar (−0.71 eV for H and −1.10 eV for O), so, of the growths that its competing phases allow, the one that needs the least of those gases is taken, whether or not it is the best. These energies put the crystal 140 meV per atom above its competing phases of other formulas, so it is taken as level with them, which narrows the chemical potentials' range or fixes them.", "At a charge of +3 and +1 at least one starting structure didn't settle, or rearranged the whole cell, and is left out.", "These further numbers aren't settled. A state at a charge of +1 isn't counted, since the whole cell rearranged. If it is counted, then by r²SCAN+rVV10's own states, at +1 and −1, the uncounted state at a charge of +1 misses being stable by 1.68 eV. With a calculated band mass of 3.2 free-electron masses, a hydrogen-like model would bind the hole at a charge of 0 by roughly 2.4 eV, though it doesn't hold for so tight an orbit.", "The remaining notes are on the crystal's structure and ground state.", "Its volume ends 5% smaller than in the measured structure from which it began."], "on_the_method": {"known_error": "This sort of defect wasn't checked systematically, but donors' levels deeper than 0.1 eV were 0.4 eV from measured ones on average, and anion vacancies' 0.6 eV; formation energies were 0.5 eV off for Schottky and Frenkel pairs, nearly all in halides, and a like calculation of neutral oxygen vacancies was 0.8 eV off."}}, "run_times": {"this_property": ["Our DFT code, r²SCAN single point, 2 runs (48 atoms): 7 s (24 k-points) and 11 s (96 k-points) on 16 vCPUs (AMD EPYC).", "Our DFT code, r²SCAN single point with band energies, 3 runs (48 atoms, 24 k-points): from 14 s (bands at 48 k-points) to 15 s (bands at 74 k-points) on 16 vCPUs (AMD EPYC), summing to 43 s.", "Our DFT code, HSE06 single point with band energies (48 atoms, 30 k-points, bands at 3 k-points): 6.1 min on 16 vCPUs (Intel Xeon).", "Our DFT code, r²SCAN single point with band energies (48 atoms, 50 k-points, bands at 4 k-points): 14 s on 16 vCPUs (Intel Xeon).", "Our DFT code, r²SCAN DFPT Γ-point phonons, permittivity and Born charges with their ground state (48 atoms, 36 k-points, further k-points of its own for the field's response): 3.9 min on 16 vCPUs (Intel Xeon).", "pydefect, finite-size charge corrections, 11 runs: 2 to 4 s each on 4 vCPUs (AMD EPYC), summing to 37 s.", "Its runs, timed or not, include those on the perfect crystal, and any on an element, but not those behind its hull of competing phases."]}}